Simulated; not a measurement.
{"series": "Quadrupole couplings: single H atoms in oxygen vacancies in amorphous In–Ga–Zn oxide (In:Ga:Zn = 5:1:3)", "what_changes": "the site", "about": "These values are gathered from the members' own records, and the series may have further members that aren't given here. A pair of members is compared in the methods that have both. The methods disagree on it if two put it in opposite orders, each by more than any stated margin, and it's otherwise too close to tell if one is within that margin. Signs are counted likewise. A percentage is null where the mean size is within the margin. Agreement between methods doesn't show that they're right.", "quantities": [{"quantity": "the size of ⁷¹Ga's C_Q at the nearest metal to an H on metal at charge −1 (with two electrons trapped on metals), in MHz", "methods_and_checks": ["Plane-wave PAW DFT in VASP 6.6.1, with the potentials In_d, Ga_d_GW, Zn, O and H, at 450 eV, in a periodic amorphous cell of about 72 metal atoms, made self-consistent at the one k-point (¼, ¼, ¼). Each run begins with a rough one in PBEsol, which in a charged cell gives a BRMIX warning, as it starts from neutral atoms. Every run is a single point at a structure that r²SCAN relaxed in our DFT code, in a cell that a learned potential had quenched. A defect's structure is a minimum from a search about one site. It needn't be the lowest there, nor its charge the stable one. The cell has one defect for about 100 O, and a uniform background cancels any charge. Its O are matched to the perfect film's by the least movement, which also names any vacant site, and a distance from the defect is from the nearest of that site and its H. r²SCAN and LAK are meta-GGAs, and HSE06 is a screened hybrid. A quadrupole coupling, as NMR sees it, is C_Q = eQV_zz/h, where V_zz is the largest principal value in size of the electric field gradient at the nucleus, with the atoms at rest and no spin. η is that tensor's asymmetry, from 0 to 1, and near 1 the sign of C_Q means little. Q is 2.85783 for ²H, −25.58 for ¹⁷O, 772 for ¹¹⁵In, 107 for ⁷¹Ga and 122 for ⁶⁷Zn, in mb (Pyykkö, Mol. Phys. 116, 1328, 2018), the last good to 8%. The cores are frozen, so their polarisation is left out. The atoms described are any H, any hydroxyl's O, the nearest metal to any H on metal and, where electrons are trapped, the nearby metal or pair of metals whose spheres gain most s electrons in r²SCAN. Beside an H, those must also match the metals that hold the electrons in our DFT code. If that leaves no O or no metal, the most changed one is added, which is that within 4 Å whose 1s level the defect moves most, up or down. In, Ga and Zn count as bonded to O within 2.65, 2.35 and 2.5 Å, and to H within 2.45, 2.2 and 2.25, and H to O within 1.3. Against PySCF's r²SCAN with all electrons in 11 small molecules, the gradients at In, Ga and Zn were on average 10 to 12% too small with the usual potentials, and 2 to 4% with semicore ones, which free the next s and p shells. With either they were about 4% too small at O, and 3% too large at H. In four cells of amorphous InGaZnO₄, semicore potentials raised In's by 10%, Ga's by 9% and Zn's by 4%. No value here is corrected for that. In five defects' cells with the usual potentials, a cutoff of 600 eV or four k-points moved an element's in r²SCAN by under 1% on average. No larger cell was tried, and no second code has repeated a film. Against seven measured couplings of Zn, Ga and O in crystalline oxides and hydroxides, r²SCAN's median miss was 20%, which misses our bar of 15%, LAK's 20% and HSE06's 18%. r²SCAN's were 20 to 26% too small at three Ga, 43% at the one Zn, and up to 17% too large at three O. With semicore potentials, which we tried afterwards, its median miss was 18%. We found none at In or H, or in a film."], "members": [{"member": "cell 1, site 108, Ga 41 (3 O and 1 H)", "note": "Its form is shallow in r²SCAN, and may ionise in a larger cell. Its form lies over another that a wider search found at its site. Its form is of a sort that in HSE06 is almost never as stable as charge +1, except in Ga-rich films with no In.", "r²SCAN": 20.3, "LAK": 20.3, "HSE06": 21.6}, {"member": "cell 3, site 105, Ga 41 (4 O and 1 H)", "note": "Its form is shallow in r²SCAN, and may ionise in a larger cell. Its form lies over another that a wider search found at its site. Its form is of a sort that in HSE06 is almost never as stable as charge +1, except in Ga-rich films with no In.", "r²SCAN": 10.2, "LAK": 10.6, "HSE06": 10.5}], "agreement": {"margin": 0.2, "all methods": {"on_each_member's_sign": {"agree": 2, "disagree": 0}, "on_each_pair's_order": {"agree": 1, "disagree": 0}}, "LAK against r²SCAN": {"on_each_member's_sign": {"agree": 2, "disagree": 0}, "on_each_pair's_order": {"agree": 1, "disagree": 0}, "mean_difference": 0.2, "mean_absolute_difference_as_percent_of_the_mean_size": 1.3, "mean_absolute_difference_in_changes_between_members_as_percent_of_their_mean_size": 4.0}, "HSE06 against r²SCAN": {"on_each_member's_sign": {"agree": 2, "disagree": 0}, "on_each_pair's_order": {"agree": 1, "disagree": 0}, "mean_difference": 0.8, "mean_absolute_difference_as_percent_of_the_mean_size": 5.2, "mean_absolute_difference_in_changes_between_members_as_percent_of_their_mean_size": 9.9}}}, {"quantity": "the size of ⁷¹Ga's C_Q at the nearest metal to an H on metal at charge +1, in MHz", "methods_and_checks": ["Plane-wave PAW DFT in VASP 6.6.1, with the potentials In_d, Ga_d_GW, Zn, O and H, at 450 eV, in a periodic amorphous cell of about 72 metal atoms, made self-consistent at the one k-point (¼, ¼, ¼). Each run begins with a rough one in PBEsol, which in a charged cell gives a BRMIX warning, as it starts from neutral atoms. Every run is a single point at a structure that r²SCAN relaxed in our DFT code, in a cell that a learned potential had quenched. A defect's structure is a minimum from a search about one site. It needn't be the lowest there, nor its charge the stable one. The cell has one defect for about 100 O, and a uniform background cancels any charge. Its O are matched to the perfect film's by the least movement, which also names any vacant site, and a distance from the defect is from the nearest of that site and its H. r²SCAN and LAK are meta-GGAs, and HSE06 is a screened hybrid. A quadrupole coupling, as NMR sees it, is C_Q = eQV_zz/h, where V_zz is the largest principal value in size of the electric field gradient at the nucleus, with the atoms at rest and no spin. η is that tensor's asymmetry, from 0 to 1, and near 1 the sign of C_Q means little. Q is 2.85783 for ²H, −25.58 for ¹⁷O, 772 for ¹¹⁵In, 107 for ⁷¹Ga and 122 for ⁶⁷Zn, in mb (Pyykkö, Mol. Phys. 116, 1328, 2018), the last good to 8%. The cores are frozen, so their polarisation is left out. The atoms described are any H, any hydroxyl's O, the nearest metal to any H on metal and, where electrons are trapped, the nearby metal or pair of metals whose spheres gain most s electrons in r²SCAN. Beside an H, those must also match the metals that hold the electrons in our DFT code. If that leaves no O or no metal, the most changed one is added, which is that within 4 Å whose 1s level the defect moves most, up or down. In, Ga and Zn count as bonded to O within 2.65, 2.35 and 2.5 Å, and to H within 2.45, 2.2 and 2.25, and H to O within 1.3. Against PySCF's r²SCAN with all electrons in 11 small molecules, the gradients at In, Ga and Zn were on average 10 to 12% too small with the usual potentials, and 2 to 4% with semicore ones, which free the next s and p shells. With either they were about 4% too small at O, and 3% too large at H. In four cells of amorphous InGaZnO₄, semicore potentials raised In's by 10%, Ga's by 9% and Zn's by 4%. No value here is corrected for that. In five defects' cells with the usual potentials, a cutoff of 600 eV or four k-points moved an element's in r²SCAN by under 1% on average. No larger cell was tried, and no second code has repeated a film. Against seven measured couplings of Zn, Ga and O in crystalline oxides and hydroxides, r²SCAN's median miss was 20%, which misses our bar of 15%, LAK's 20% and HSE06's 18%. r²SCAN's were 20 to 26% too small at three Ga, 43% at the one Zn, and up to 17% too large at three O. With semicore potentials, which we tried afterwards, its median miss was 18%. We found none at In or H, or in a film."], "members": [{"member": "cell 1, site 108, Ga 41 (3 O and 1 H)", "r²SCAN": 18.5, "LAK": 18.4, "HSE06": 19.5}, {"member": "cell 2, site 151, Ga 43 (3 O and 1 H)", "r²SCAN": 21.0, "LAK": 20.7, "HSE06": 21.9}, {"member": "cell 3, site 105, Ga 41 (4 O and 1 H)", "r²SCAN": 6.6, "LAK": 6.7, "HSE06": 6.9}, {"member": "cell 3, site 164, Ga 45 (4 O and 1 H)", "r²SCAN": 21.9, "LAK": 22.1, "HSE06": 23.0}, {"member": "cell 5, site 83, Ga 47 (3 O and 1 H)", "r²SCAN": 14.6, "LAK": 14.6, "HSE06": 15.4}], "agreement": {"margin": 0.2, "all methods": {"on_each_member's_sign": {"agree": 5, "disagree": 0}, "on_each_pair's_order": {"agree": 10, "disagree": 0}}, "LAK against r²SCAN": {"on_each_member's_sign": {"agree": 5, "disagree": 0}, "on_each_pair's_order": {"agree": 10, "disagree": 0}, "mean_difference": -0.02, "mean_absolute_difference_as_percent_of_the_mean_size": 0.8, "mean_absolute_difference_in_changes_between_members_as_percent_of_their_mean_size": 3.2}, "HSE06 against r²SCAN": {"on_each_member's_sign": {"agree": 5, "disagree": 0}, "on_each_pair's_order": {"agree": 10, "disagree": 0}, "mean_difference": 0.82, "mean_absolute_difference_as_percent_of_the_mean_size": 5.0, "mean_absolute_difference_in_changes_between_members_as_percent_of_their_mean_size": 4.9}}}, {"quantity": "the size of ²H's C_Q at an H on metal at charge −1 (with two electrons trapped on metals), in MHz", "methods_and_checks": ["Plane-wave PAW DFT in VASP 6.6.1, with the potentials In_d, Ga_d_GW, Zn, O and H, at 450 eV, in a periodic amorphous cell of about 72 metal atoms, made self-consistent at the one k-point (¼, ¼, ¼). Each run begins with a rough one in PBEsol, which in a charged cell gives a BRMIX warning, as it starts from neutral atoms. Every run is a single point at a structure that r²SCAN relaxed in our DFT code, in a cell that a learned potential had quenched. A defect's structure is a minimum from a search about one site. It needn't be the lowest there, nor its charge the stable one. The cell has one defect for about 100 O, and a uniform background cancels any charge. Its O are matched to the perfect film's by the least movement, which also names any vacant site, and a distance from the defect is from the nearest of that site and its H. r²SCAN and LAK are meta-GGAs, and HSE06 is a screened hybrid. A quadrupole coupling, as NMR sees it, is C_Q = eQV_zz/h, where V_zz is the largest principal value in size of the electric field gradient at the nucleus, with the atoms at rest and no spin. η is that tensor's asymmetry, from 0 to 1, and near 1 the sign of C_Q means little. Q is 2.85783 for ²H, −25.58 for ¹⁷O, 772 for ¹¹⁵In, 107 for ⁷¹Ga and 122 for ⁶⁷Zn, in mb (Pyykkö, Mol. Phys. 116, 1328, 2018), the last good to 8%. The cores are frozen, so their polarisation is left out. The atoms described are any H, any hydroxyl's O, the nearest metal to any H on metal and, where electrons are trapped, the nearby metal or pair of metals whose spheres gain most s electrons in r²SCAN. Beside an H, those must also match the metals that hold the electrons in our DFT code. If that leaves no O or no metal, the most changed one is added, which is that within 4 Å whose 1s level the defect moves most, up or down. In, Ga and Zn count as bonded to O within 2.65, 2.35 and 2.5 Å, and to H within 2.45, 2.2 and 2.25, and H to O within 1.3. Against PySCF's r²SCAN with all electrons in 11 small molecules, the gradients at In, Ga and Zn were on average 10 to 12% too small with the usual potentials, and 2 to 4% with semicore ones, which free the next s and p shells. With either they were about 4% too small at O, and 3% too large at H. In four cells of amorphous InGaZnO₄, semicore potentials raised In's by 10%, Ga's by 9% and Zn's by 4%. No value here is corrected for that. In five defects' cells with the usual potentials, a cutoff of 600 eV or four k-points moved an element's in r²SCAN by under 1% on average. No larger cell was tried, and no second code has repeated a film. Against seven measured couplings of Zn, Ga and O in crystalline oxides and hydroxides, r²SCAN's median miss was 20%, which misses our bar of 15%, LAK's 20% and HSE06's 18%. r²SCAN's were 20 to 26% too small at three Ga, 43% at the one Zn, and up to 17% too large at three O. With semicore potentials, which we tried afterwards, its median miss was 18%. We found none at In or H, or in a film."], "members": [{"note": "Its form is shallow in r²SCAN, and may ionise in a larger cell. Its form lies over another that a wider search found at its site. Its form is of a sort that in HSE06 is almost never as stable as charge +1, except in Ga-rich films with no In.", "r²SCAN": 0.07, "LAK": 0.073, "HSE06": 0.073}, {"note": "Its form is shallow in r²SCAN, and may ionise in a larger cell. Its form lies over another that a wider search found at its site. Its form is of a sort that in HSE06 is almost never as stable as charge +1, except in Ga-rich films with no In.", "r²SCAN": 0.061, "LAK": 0.064, "HSE06": 0.064}, {"note": "Its form is shallow in r²SCAN, and may ionise in a larger cell. Its form lies over another that a wider search found at its site. Its form is of a sort that in HSE06 is almost never as stable as charge +1, except in Ga-rich films with no In.", "r²SCAN": 0.043, "LAK": 0.044, "HSE06": 0.045}, {"note": "Its form is of a sort that in HSE06 is almost never as stable as charge +1, except in Ga-rich films with no In.", "r²SCAN": 0.086, "LAK": 0.088, "HSE06": 0.089}, {"note": "Its form is shallow in r²SCAN, and may ionise in a larger cell. Its form lies over another that a wider search found at its site. Its form is of a sort that in HSE06 is almost never as stable as charge +1, except in Ga-rich films with no In.", "r²SCAN": 0.04, "LAK": 0.042, "HSE06": 0.041}, {"note": "Its form is shallow in r²SCAN, and may ionise in a larger cell. Its form lies over another that a wider search found at its site. Its form is of a sort that in HSE06 is almost never as stable as charge +1, except in Ga-rich films with no In.", "r²SCAN": 0.044, "LAK": 0.046, "HSE06": 0.045}, {"note": "Its form is shallow in r²SCAN, and may ionise in a larger cell. Its form lies over another that a wider search found at its site. Its form is of a sort that in HSE06 is almost never as stable as charge +1, except in Ga-rich films with no In.", "r²SCAN": 0.081, "LAK": 0.083, "HSE06": 0.084}, {"note": "Its form is shallow in r²SCAN, and may ionise in a larger cell. Its form is of a sort that in HSE06 is almost never as stable as charge +1, except in Ga-rich films with no In.", "r²SCAN": 0.045, "LAK": 0.047, "HSE06": 0.046}, {"note": "Its form is shallow in r²SCAN, and may ionise in a larger cell. Its form lies over another that a wider search found at its site. Its form is of a sort that in HSE06 is almost never as stable as charge +1, except in Ga-rich films with no In.", "r²SCAN": 0.035, "LAK": 0.036, "HSE06": 0.036}, {"note": "Its form is shallow in r²SCAN, and may ionise in a larger cell. Its form lies over another that a wider search found at its site. Its form is of a sort that in HSE06 is almost never as stable as charge +1, except in Ga-rich films with no In.", "r²SCAN": 0.058, "LAK": 0.06, "HSE06": 0.06}, {"note": "Its form is shallow in r²SCAN, and may ionise in a larger cell. Its form lies over another that a wider search found at its site. Its form is of a sort that in HSE06 is almost never as stable as charge +1, except in Ga-rich films with no In.", "r²SCAN": 0.077, "LAK": 0.079, "HSE06": 0.079}, {"note": "Its form is shallow in r²SCAN, and may ionise in a larger cell. Its form lies over another that a wider search found at its site. Its form is of a sort that in HSE06 is almost never as stable as charge +1, except in Ga-rich films with no In.", "r²SCAN": 0.062, "LAK": 0.065, "HSE06": 0.063}, {"note": "Its form is of a sort that in HSE06 is almost never as stable as charge +1, except in Ga-rich films with no In.", "r²SCAN": 0.041, "LAK": 0.042, "HSE06": 0.041}, {"note": "Its form is shallow in r²SCAN, and may ionise in a larger cell. Its form is of a sort that in HSE06 is almost never as stable as charge +1, except in Ga-rich films with no In.", "r²SCAN": 0.045, "LAK": 0.047, "HSE06": 0.046}, {"note": "Its form is shallow in r²SCAN, and may ionise in a larger cell. Its form lies over another that a wider search found at its site. Its form is of a sort that in HSE06 is almost never as stable as charge +1, except in Ga-rich films with no In.", "r²SCAN": 0.035, "LAK": 0.036, "HSE06": 0.037}, {"note": "Its form is shallow in r²SCAN, and may ionise in a larger cell. Its form lies over another that a wider search found at its site. Its form is of a sort that in HSE06 is almost never as stable as charge +1, except in Ga-rich films with no In.", "r²SCAN": 0.06, "LAK": 0.061, "HSE06": 0.062}, {"note": "Its form is shallow in r²SCAN, and may ionise in a larger cell. Its form lies over another that a wider search found at its site. Its form is of a sort that in HSE06 is almost never as stable as charge +1, except in Ga-rich films with no In.", "r²SCAN": 0.057, "LAK": 0.059, "HSE06": 0.059}, {"note": "Its form is of a sort that in HSE06 is almost never as stable as charge +1, except in Ga-rich films with no In.", "r²SCAN": 0.065, "LAK": 0.067, "HSE06": 0.068}], "agreement": {"margin": 0.002, "all methods": {"on_each_member's_sign": {"agree": 18, "disagree": 0}, "on_each_pair's_order": {"agree": 136, "disagree": 0, "too_close_to_tell": 17}}, "LAK against r²SCAN": {"on_each_member's_sign": {"agree": 18, "disagree": 0}, "on_each_pair's_order": {"agree": 136, "disagree": 0, "too_close_to_tell": 17}, "mean_difference": 0.00189, "mean_absolute_difference_as_percent_of_the_mean_size": 3.4, "mean_absolute_difference_in_changes_between_members_as_percent_of_their_mean_size": 3.9}, "HSE06 against r²SCAN": {"on_each_member's_sign": {"agree": 18, "disagree": 0}, "on_each_pair's_order": {"agree": 139, "disagree": 0, "too_close_to_tell": 14}, "mean_difference": 0.00183, "mean_absolute_difference_as_percent_of_the_mean_size": 3.3, "mean_absolute_difference_in_changes_between_members_as_percent_of_their_mean_size": 5.7}}}, {"quantity": "the size of ²H's C_Q at an H on metal at charge +1, in MHz", "methods_and_checks": ["Plane-wave PAW DFT in VASP 6.6.1, with the potentials In_d, Ga_d_GW, Zn, O and H, at 450 eV, in a periodic amorphous cell of about 72 metal atoms, made self-consistent at the one k-point (¼, ¼, ¼). Each run begins with a rough one in PBEsol, which in a charged cell gives a BRMIX warning, as it starts from neutral atoms. Every run is a single point at a structure that r²SCAN relaxed in our DFT code, in a cell that a learned potential had quenched. A defect's structure is a minimum from a search about one site. It needn't be the lowest there, nor its charge the stable one. The cell has one defect for about 100 O, and a uniform background cancels any charge. Its O are matched to the perfect film's by the least movement, which also names any vacant site, and a distance from the defect is from the nearest of that site and its H. r²SCAN and LAK are meta-GGAs, and HSE06 is a screened hybrid. A quadrupole coupling, as NMR sees it, is C_Q = eQV_zz/h, where V_zz is the largest principal value in size of the electric field gradient at the nucleus, with the atoms at rest and no spin. η is that tensor's asymmetry, from 0 to 1, and near 1 the sign of C_Q means little. Q is 2.85783 for ²H, −25.58 for ¹⁷O, 772 for ¹¹⁵In, 107 for ⁷¹Ga and 122 for ⁶⁷Zn, in mb (Pyykkö, Mol. Phys. 116, 1328, 2018), the last good to 8%. The cores are frozen, so their polarisation is left out. The atoms described are any H, any hydroxyl's O, the nearest metal to any H on metal and, where electrons are trapped, the nearby metal or pair of metals whose spheres gain most s electrons in r²SCAN. Beside an H, those must also match the metals that hold the electrons in our DFT code. If that leaves no O or no metal, the most changed one is added, which is that within 4 Å whose 1s level the defect moves most, up or down. In, Ga and Zn count as bonded to O within 2.65, 2.35 and 2.5 Å, and to H within 2.45, 2.2 and 2.25, and H to O within 1.3. Against PySCF's r²SCAN with all electrons in 11 small molecules, the gradients at In, Ga and Zn were on average 10 to 12% too small with the usual potentials, and 2 to 4% with semicore ones, which free the next s and p shells. With either they were about 4% too small at O, and 3% too large at H. In four cells of amorphous InGaZnO₄, semicore potentials raised In's by 10%, Ga's by 9% and Zn's by 4%. No value here is corrected for that. In five defects' cells with the usual potentials, a cutoff of 600 eV or four k-points moved an element's in r²SCAN by under 1% on average. No larger cell was tried, and no second code has repeated a film. Against seven measured couplings of Zn, Ga and O in crystalline oxides and hydroxides, r²SCAN's median miss was 20%, which misses our bar of 15%, LAK's 20% and HSE06's 18%. r²SCAN's were 20 to 26% too small at three Ga, 43% at the one Zn, and up to 17% too large at three O. With semicore potentials, which we tried afterwards, its median miss was 18%. We found none at In or H, or in a film."], "members": [{"r²SCAN": 0.044, "LAK": 0.046, "HSE06": 0.045}, {"r²SCAN": 0.059, "LAK": 0.061, "HSE06": 0.06}, {"r²SCAN": 0.048, "LAK": 0.05, "HSE06": 0.05}, {"LAK": 0.04, "HSE06": 0.04}, {"r²SCAN": 0.06, "LAK": 0.061, "HSE06": 0.062}, {"note": "Its form relaxes to another structure in HSE06.", "r²SCAN": 0.059, "LAK": 0.061, "HSE06": 0.06}, {"r²SCAN": 0.057, "LAK": 0.059, "HSE06": 0.059}, {"r²SCAN": 0.065, "LAK": 0.067, "HSE06": 0.067}, {"r²SCAN": 0.043, "LAK": 0.045, "HSE06": 0.046}, {"note": "Its form relaxes to another structure in HSE06.", "r²SCAN": 0.066, "LAK": 0.068, "HSE06": 0.068}, {"note": "Its form leaves a lasting rearrangement of the film.", "r²SCAN": 0.054, "LAK": 0.057, "HSE06": 0.056}, {"note": "Its form leaves a lasting rearrangement of the film.", "r²SCAN": 0.046, "LAK": 0.048, "HSE06": 0.048}, {"r²SCAN": 0.032, "LAK": 0.034, "HSE06": 0.034}, {"r²SCAN": 0.07, "LAK": 0.072, "HSE06": 0.072}, {"r²SCAN": 0.062, "LAK": 0.063, "HSE06": 0.064}, {"r²SCAN": 0.051, "LAK": 0.052, "HSE06": 0.052}, {"r²SCAN": 0.063, "LAK": 0.064, "HSE06": 0.065}, {"r²SCAN": 0.053, "LAK": 0.054, "HSE06": 0.054}]}, {"quantity": "the size of ¹¹⁵In's C_Q at a metal with a share of the trapped electrons at charge −1 (with two electrons trapped on metals), in MHz", "methods_and_checks": ["Plane-wave PAW DFT in VASP 6.6.1, with the potentials In_d, Ga_d_GW, Zn, O and H, at 450 eV, in a periodic amorphous cell of about 72 metal atoms, made self-consistent at the one k-point (¼, ¼, ¼). Each run begins with a rough one in PBEsol, which in a charged cell gives a BRMIX warning, as it starts from neutral atoms. Every run is a single point at a structure that r²SCAN relaxed in our DFT code, in a cell that a learned potential had quenched. A defect's structure is a minimum from a search about one site. It needn't be the lowest there, nor its charge the stable one. The cell has one defect for about 100 O, and a uniform background cancels any charge. Its O are matched to the perfect film's by the least movement, which also names any vacant site, and a distance from the defect is from the nearest of that site and its H. r²SCAN and LAK are meta-GGAs, and HSE06 is a screened hybrid. A quadrupole coupling, as NMR sees it, is C_Q = eQV_zz/h, where V_zz is the largest principal value in size of the electric field gradient at the nucleus, with the atoms at rest and no spin. η is that tensor's asymmetry, from 0 to 1, and near 1 the sign of C_Q means little. Q is 2.85783 for ²H, −25.58 for ¹⁷O, 772 for ¹¹⁵In, 107 for ⁷¹Ga and 122 for ⁶⁷Zn, in mb (Pyykkö, Mol. Phys. 116, 1328, 2018), the last good to 8%. The cores are frozen, so their polarisation is left out. The atoms described are any H, any hydroxyl's O, the nearest metal to any H on metal and, where electrons are trapped, the nearby metal or pair of metals whose spheres gain most s electrons in r²SCAN. Beside an H, those must also match the metals that hold the electrons in our DFT code. If that leaves no O or no metal, the most changed one is added, which is that within 4 Å whose 1s level the defect moves most, up or down. In, Ga and Zn count as bonded to O within 2.65, 2.35 and 2.5 Å, and to H within 2.45, 2.2 and 2.25, and H to O within 1.3. Against PySCF's r²SCAN with all electrons in 11 small molecules, the gradients at In, Ga and Zn were on average 10 to 12% too small with the usual potentials, and 2 to 4% with semicore ones, which free the next s and p shells. With either they were about 4% too small at O, and 3% too large at H. In four cells of amorphous InGaZnO₄, semicore potentials raised In's by 10%, Ga's by 9% and Zn's by 4%. No value here is corrected for that. In five defects' cells with the usual potentials, a cutoff of 600 eV or four k-points moved an element's in r²SCAN by under 1% on average. No larger cell was tried, and no second code has repeated a film. Against seven measured couplings of Zn, Ga and O in crystalline oxides and hydroxides, r²SCAN's median miss was 20%, which misses our bar of 15%, LAK's 20% and HSE06's 18%. r²SCAN's were 20 to 26% too small at three Ga, 43% at the one Zn, and up to 17% too large at three O. With semicore potentials, which we tried afterwards, its median miss was 18%. We found none at In or H, or in a film."], "members": [{"member": "cell 1, site 108, In 26 (3 O)", "note": "Its form is shallow in r²SCAN, and may ionise in a larger cell. Its form lies over another that a wider search found at its site. Its form is of a sort that in HSE06 is almost never as stable as charge +1, except in Ga-rich films with no In.", "r²SCAN": 415.0, "LAK": 431.0, "HSE06": 443.0}, {"member": "cell 1, site 108, from a later search, In 29 (4 O)", "note": "Its form is shallow in r²SCAN, and may ionise in a larger cell. Its form lies over another that a wider search found at its site. Its form is of a sort that in HSE06 is almost never as stable as charge +1, except in Ga-rich films with no In.", "r²SCAN": 247.0, "LAK": 260.0, "HSE06": 269.0}, {"note": "Its form is shallow in r²SCAN, and may ionise in a larger cell. Its form lies over another that a wider search found at its site. Its form is of a sort that in HSE06 is almost never as stable as charge +1, except in Ga-rich films with no In.", "r²SCAN": 117.0, "LAK": 111.0, "HSE06": 118.0}, {"note": "Its form is shallow in r²SCAN, and may ionise in a larger cell. Its form lies over another that a wider search found at its site. Its form is of a sort that in HSE06 is almost never as stable as charge +1, except in Ga-rich films with no In.", "r²SCAN": 187.0, "LAK": 199.0, "HSE06": 198.0}, {"member": "cell 2, site 151, In 8 (3 O)", "note": "Its form is of a sort that in HSE06 is almost never as stable as charge +1, except in Ga-rich films with no In.", "r²SCAN": 364.0, "LAK": 369.0, "HSE06": 386.0}, {"member": "cell 2, site 94, In 4 (3 O and 1 H)", "note": "Its form is shallow in r²SCAN, and may ionise in a larger cell. Its form lies over another that a wider search found at its site. Its form is of a sort that in HSE06 is almost never as stable as charge +1, except in Ga-rich films with no In.", "r²SCAN": 412.0, "LAK": 420.0, "HSE06": 439.0}, {"member": "cell 2, site 94, In 6 (5 O)", "note": "Its form is shallow in r²SCAN, and may ionise in a larger cell. Its form lies over another that a wider search found at its site. Its form is of a sort that in HSE06 is almost never as stable as charge +1, except in Ga-rich films with no In.", "r²SCAN": 86.0, "LAK": 82.0, "HSE06": 88.0}, {"member": "cell 2, site 94, from a later search, In 4 (5 O)", "note": "Its form is shallow in r²SCAN, and may ionise in a larger cell. Its form lies over another that a wider search found at its site. Its form is of a sort that in HSE06 is almost never as stable as charge +1, except in Ga-rich films with no In.", "r²SCAN": 237.0, "LAK": 251.0, "HSE06": 252.0}, {"member": "cell 2, site 94, from a later search, In 6 (4 O)", "note": "Its form is shallow in r²SCAN, and may ionise in a larger cell. Its form lies over another that a wider search found at its site. Its form is of a sort that in HSE06 is almost never as stable as charge +1, except in Ga-rich films with no In.", "r²SCAN": 320.0, "LAK": 329.0, "HSE06": 343.0}, {"member": "cell 3, site 105, In 1 (4 O)", "note": "Its form is shallow in r²SCAN, and may ionise in a larger cell. Its form lies over another that a wider search found at its site. Its form is of a sort that in HSE06 is almost never as stable as charge +1, except in Ga-rich films with no In.", "r²SCAN": 155.0, "LAK": 161.0, "HSE06": 166.0}, {"member": "cell 3, site 105, In 9 (4 O)", "note": "Its form is shallow in r²SCAN, and may ionise in a larger cell. Its form lies over another that a wider search found at its site. Its form is of a sort that in HSE06 is almost never as stable as charge +1, except in Ga-rich films with no In.", "r²SCAN": 299.0, "LAK": 287.0, "HSE06": 315.0}, {"member": "cell 3, site 114, In 16 (5 O)", "note": "Its form is shallow in r²SCAN, and may ionise in a larger cell. Its form lies over another that a wider search found at its site. Its form is of a sort that in HSE06 is almost never as stable as charge +1, except in Ga-rich films with no In.", "r²SCAN": 193.0, "LAK": 213.0, "HSE06": 209.0}, {"member": "cell 3, site 114, In 25 (5 O)", "note": "Its form is shallow in r²SCAN, and may ionise in a larger cell. Its form lies over another that a wider search found at its site. Its form is of a sort that in HSE06 is almost never as stable as charge +1, except in Ga-rich films with no In.", "r²SCAN": 198.0, "LAK": 211.0, "HSE06": 215.0}, {"member": "cell 3, site 114, from a later search, In 18 (4 O)", "note": "Its form is shallow in r²SCAN, and may ionise in a larger cell. Its form lies over another that a wider search found at its site. Its form is of a sort that in HSE06 is almost never as stable as charge +1, except in Ga-rich films with no In.", "r²SCAN": 348.0, "LAK": 356.0, "HSE06": 372.0}, {"member": "cell 3, site 114, from a later search, In 30 (4 O)", "note": "Its form is shallow in r²SCAN, and may ionise in a larger cell. Its form lies over another that a wider search found at its site. Its form is of a sort that in HSE06 is almost never as stable as charge +1, except in Ga-rich films with no In.", "r²SCAN": 272.0, "LAK": 279.0, "HSE06": 285.0}, {"member": "cell 4, site 101, In 1 (4 O)", "note": "Its form is shallow in r²SCAN, and may ionise in a larger cell. Its form lies over another that a wider search found at its site. Its form is of a sort that in HSE06 is almost never as stable as charge +1, except in Ga-rich films with no In.", "r²SCAN": 237.0, "LAK": 242.0, "HSE06": 250.0}, {"member": "cell 4, site 101, In 4 (5 O)", "note": "Its form is shallow in r²SCAN, and may ionise in a larger cell. Its form lies over another that a wider search found at its site. Its form is of a sort that in HSE06 is almost never as stable as charge +1, except in Ga-rich films with no In.", "r²SCAN": 232.0, "LAK": 250.0, "HSE06": 251.0}, {"member": "cell 4, site 101, from a later search, In 13 (4 O)", "note": "Its form is shallow in r²SCAN, and may ionise in a larger cell. Its form lies over another that a wider search found at its site. Its form is of a sort that in HSE06 is almost never as stable as charge +1, except in Ga-rich films with no In.", "r²SCAN": 190.0, "LAK": 200.0, "HSE06": 203.0}, {"member": "cell 4, site 101, from a later search, In 29 (3 O and 1 H)", "note": "Its form is shallow in r²SCAN, and may ionise in a larger cell. Its form lies over another that a wider search found at its site. Its form is of a sort that in HSE06 is almost never as stable as charge +1, except in Ga-rich films with no In.", "r²SCAN": 384.0, "LAK": 387.0, "HSE06": 400.0}, {"member": "cell 4, site 110, In 37 (4 O)", "note": "Its form is of a sort that in HSE06 is almost never as stable as charge +1, except in Ga-rich films with no In.", "r²SCAN": 153.0, "LAK": 165.0, "HSE06": 162.0}, {"member": "cell 4, site 110, In 8 (4 O)", "note": "Its form is of a sort that in HSE06 is almost never as stable as charge +1, except in Ga-rich films with no In.", "r²SCAN": 265.0, "LAK": 272.0, "HSE06": 279.0}, {"member": "cell 5, site 82, In 24 (5 O)", "note": "Its form is shallow in r²SCAN, and may ionise in a larger cell. Its form is of a sort that in HSE06 is almost never as stable as charge +1, except in Ga-rich films with no In.", "r²SCAN": 202.0, "LAK": 210.0, "HSE06": 215.0}, {"member": "cell 5, site 82, In 27 (4 O)", "note": "Its form is shallow in r²SCAN, and may ionise in a larger cell. Its form is of a sort that in HSE06 is almost never as stable as charge +1, except in Ga-rich films with no In.", "r²SCAN": 211.0, "LAK": 212.0, "HSE06": 222.0}, {"member": "cell 5, site 83, In 39 (4 O)", "note": "Its form is shallow in r²SCAN, and may ionise in a larger cell. Its form lies over another that a wider search found at its site. Its form is of a sort that in HSE06 is almost never as stable as charge +1, except in Ga-rich films with no In.", "r²SCAN": 292.0, "LAK": 304.0, "HSE06": 314.0}, {"member": "cell 5, site 89, In 22 (4 O)", "note": "Its form is shallow in r²SCAN, and may ionise in a larger cell. Its form lies over another that a wider search found at its site. Its form is of a sort that in HSE06 is almost never as stable as charge +1, except in Ga-rich films with no In.", "r²SCAN": 104.0, "LAK": 97.0, "HSE06": 108.0}, {"member": "cell 5, site 89, In 5 (4 O)", "note": "Its form is shallow in r²SCAN, and may ionise in a larger cell. Its form lies over another that a wider search found at its site. Its form is of a sort that in HSE06 is almost never as stable as charge +1, except in Ga-rich films with no In.", "r²SCAN": 202.0, "LAK": 220.0, "HSE06": 218.0}, {"member": "cell 6, site 143, In 19 (4 O)", "note": "Its form is shallow in r²SCAN, and may ionise in a larger cell. Its form lies over another that a wider search found at its site. Its form is of a sort that in HSE06 is almost never as stable as charge +1, except in Ga-rich films with no In.", "r²SCAN": 299.0, "LAK": 305.0, "HSE06": 318.0}, {"member": "cell 6, site 143, In 39 (4 O)", "note": "Its form is shallow in r²SCAN, and may ionise in a larger cell. Its form lies over another that a wider search found at its site. Its form is of a sort that in HSE06 is almost never as stable as charge +1, except in Ga-rich films with no In.", "r²SCAN": 266.0, "HSE06": 285.0}, {"member": "cell 6, site 143, from a later search, In 19 (4 O)", "note": "Its form is of a sort that in HSE06 is almost never as stable as charge +1, except in Ga-rich films with no In.", "r²SCAN": 279.0, "LAK": 285.0, "HSE06": 297.0}, {"member": "cell 6, site 143, from a later search, In 39 (4 O)", "note": "Its form is of a sort that in HSE06 is almost never as stable as charge +1, except in Ga-rich films with no In.", "r²SCAN": 312.0, "LAK": 328.0, "HSE06": 330.0}]}, {"quantity": "the size of ¹⁷O's C_Q at the most changed O within 4 Å at charge −1 (with two electrons trapped on metals), in MHz", "methods_and_checks": ["Plane-wave PAW DFT in VASP 6.6.1, with the potentials In_d, Ga_d_GW, Zn, O and H, at 450 eV, in a periodic amorphous cell of about 72 metal atoms, made self-consistent at the one k-point (¼, ¼, ¼). Each run begins with a rough one in PBEsol, which in a charged cell gives a BRMIX warning, as it starts from neutral atoms. Every run is a single point at a structure that r²SCAN relaxed in our DFT code, in a cell that a learned potential had quenched. A defect's structure is a minimum from a search about one site. It needn't be the lowest there, nor its charge the stable one. The cell has one defect for about 100 O, and a uniform background cancels any charge. Its O are matched to the perfect film's by the least movement, which also names any vacant site, and a distance from the defect is from the nearest of that site and its H. r²SCAN and LAK are meta-GGAs, and HSE06 is a screened hybrid. A quadrupole coupling, as NMR sees it, is C_Q = eQV_zz/h, where V_zz is the largest principal value in size of the electric field gradient at the nucleus, with the atoms at rest and no spin. η is that tensor's asymmetry, from 0 to 1, and near 1 the sign of C_Q means little. Q is 2.85783 for ²H, −25.58 for ¹⁷O, 772 for ¹¹⁵In, 107 for ⁷¹Ga and 122 for ⁶⁷Zn, in mb (Pyykkö, Mol. Phys. 116, 1328, 2018), the last good to 8%. The cores are frozen, so their polarisation is left out. The atoms described are any H, any hydroxyl's O, the nearest metal to any H on metal and, where electrons are trapped, the nearby metal or pair of metals whose spheres gain most s electrons in r²SCAN. Beside an H, those must also match the metals that hold the electrons in our DFT code. If that leaves no O or no metal, the most changed one is added, which is that within 4 Å whose 1s level the defect moves most, up or down. In, Ga and Zn count as bonded to O within 2.65, 2.35 and 2.5 Å, and to H within 2.45, 2.2 and 2.25, and H to O within 1.3. Against PySCF's r²SCAN with all electrons in 11 small molecules, the gradients at In, Ga and Zn were on average 10 to 12% too small with the usual potentials, and 2 to 4% with semicore ones, which free the next s and p shells. With either they were about 4% too small at O, and 3% too large at H. In four cells of amorphous InGaZnO₄, semicore potentials raised In's by 10%, Ga's by 9% and Zn's by 4%. No value here is corrected for that. In five defects' cells with the usual potentials, a cutoff of 600 eV or four k-points moved an element's in r²SCAN by under 1% on average. No larger cell was tried, and no second code has repeated a film. Against seven measured couplings of Zn, Ga and O in crystalline oxides and hydroxides, r²SCAN's median miss was 20%, which misses our bar of 15%, LAK's 20% and HSE06's 18%. r²SCAN's were 20 to 26% too small at three Ga, 43% at the one Zn, and up to 17% too large at three O. With semicore potentials, which we tried afterwards, its median miss was 18%. We found none at In or H, or in a film."], "members": [{"member": "cell 1, site 108, O 154 (GaZn2)", "note": "Its form is shallow in r²SCAN, and may ionise in a larger cell. Its form lies over another that a wider search found at its site. Its form is of a sort that in HSE06 is almost never as stable as charge +1, except in Ga-rich films with no In.", "r²SCAN": 5.09, "LAK": 4.76, "HSE06": 5.26}, {"member": "cell 1, site 108, from a later search, O 159 (InGaZn)", "note": "Its form is shallow in r²SCAN, and may ionise in a larger cell. Its form lies over another that a wider search found at its site. Its form is of a sort that in HSE06 is almost never as stable as charge +1, except in Ga-rich films with no In.", "r²SCAN": 4.71, "LAK": 4.35, "HSE06": 4.87}, {"note": "Its form is shallow in r²SCAN, and may ionise in a larger cell. Its form lies over another that a wider search found at its site. Its form is of a sort that in HSE06 is almost never as stable as charge +1, except in Ga-rich films with no In.", "r²SCAN": 2.59, "LAK": 2.39, "HSE06": 2.72}, {"member": "cell 2, site 151, O 83 (In2Ga)", "note": "Its form is of a sort that in HSE06 is almost never as stable as charge +1, except in Ga-rich films with no In.", "r²SCAN": 2.53, "LAK": 2.39, "HSE06": 2.66}, {"member": "cell 2, site 94, O 87 (In2Zn)", "note": "Its form is shallow in r²SCAN, and may ionise in a larger cell. Its form lies over another that a wider search found at its site. Its form is of a sort that in HSE06 is almost never as stable as charge +1, except in Ga-rich films with no In.", "r²SCAN": 3.64, "LAK": 3.47, "HSE06": 3.84}, {"member": "cell 2, site 94, from a later search, O 165 (In2Zn)", "note": "Its form is shallow in r²SCAN, and may ionise in a larger cell. Its form lies over another that a wider search found at its site. Its form is of a sort that in HSE06 is almost never as stable as charge +1, except in Ga-rich films with no In.", "r²SCAN": 2.93, "LAK": 2.65, "HSE06": 3.15}, {"member": "cell 3, site 105, O 115 (InZn2)", "note": "Its form is shallow in r²SCAN, and may ionise in a larger cell. Its form lies over another that a wider search found at its site. Its form is of a sort that in HSE06 is almost never as stable as charge +1, except in Ga-rich films with no In.", "r²SCAN": 4.88, "LAK": 4.49, "HSE06": 5.03}, {"member": "cell 3, site 105, from a later search, O 79 (In2Zn2)", "note": "Its form is shallow in r²SCAN, and may ionise in a larger cell. Its form is of a sort that in HSE06 is almost never as stable as charge +1, except in Ga-rich films with no In.", "r²SCAN": 1.87, "LAK": 1.63, "HSE06": 1.99}, {"member": "cell 3, site 114, O 97 (In4)", "note": "Its form is shallow in r²SCAN, and may ionise in a larger cell. Its form lies over another that a wider search found at its site. Its form is of a sort that in HSE06 is almost never as stable as charge +1, except in Ga-rich films with no In.", "r²SCAN": 2.26, "LAK": 2.05, "HSE06": 2.41}, {"member": "cell 3, site 114, from a later search, O 79 (In2Zn2)", "note": "Its form is shallow in r²SCAN, and may ionise in a larger cell. Its form lies over another that a wider search found at its site. Its form is of a sort that in HSE06 is almost never as stable as charge +1, except in Ga-rich films with no In.", "r²SCAN": 4.57, "LAK": 4.39, "HSE06": 4.81}, {"member": "cell 4, site 101, O 132 (In3Ga)", "note": "Its form is shallow in r²SCAN, and may ionise in a larger cell. Its form lies over another that a wider search found at its site. Its form is of a sort that in HSE06 is almost never as stable as charge +1, except in Ga-rich films with no In.", "r²SCAN": 2.54, "LAK": 2.41, "HSE06": 2.64}, {"member": "cell 4, site 101, from a later search, O 141 (InGaZn)", "note": "Its form is shallow in r²SCAN, and may ionise in a larger cell. Its form lies over another that a wider search found at its site. Its form is of a sort that in HSE06 is almost never as stable as charge +1, except in Ga-rich films with no In.", "r²SCAN": 6.35, "LAK": 6.01, "HSE06": 6.52}, {"member": "cell 4, site 110, O 157 (In2Zn2)", "note": "Its form is of a sort that in HSE06 is almost never as stable as charge +1, except in Ga-rich films with no In.", "r²SCAN": 2.89, "LAK": 2.7, "HSE06": 2.97}, {"member": "cell 5, site 82, O 75 (In3Zn)", "note": "Its form is shallow in r²SCAN, and may ionise in a larger cell. Its form is of a sort that in HSE06 is almost never as stable as charge +1, except in Ga-rich films with no In.", "r²SCAN": 3.11, "LAK": 2.95, "HSE06": 3.19}, {"member": "cell 5, site 83, O 160 (InGaZn)", "note": "Its form is shallow in r²SCAN, and may ionise in a larger cell. Its form lies over another that a wider search found at its site. Its form is of a sort that in HSE06 is almost never as stable as charge +1, except in Ga-rich films with no In.", "r²SCAN": 3.94, "LAK": 3.58, "HSE06": 4.22}, {"member": "cell 5, site 89, O 108 (In3Ga)", "note": "Its form is shallow in r²SCAN, and may ionise in a larger cell. Its form lies over another that a wider search found at its site. Its form is of a sort that in HSE06 is almost never as stable as charge +1, except in Ga-rich films with no In.", "r²SCAN": 3.13, "LAK": 2.95, "HSE06": 3.22}, {"member": "cell 6, site 143, O 96 (GaZn2)", "note": "Its form is shallow in r²SCAN, and may ionise in a larger cell. Its form lies over another that a wider search found at its site. Its form is of a sort that in HSE06 is almost never as stable as charge +1, except in Ga-rich films with no In.", "r²SCAN": 5.0, "LAK": 4.68, "HSE06": 5.18}, {"member": "cell 6, site 143, from a later search, O 120 (In2Zn2)", "note": "Its form is of a sort that in HSE06 is almost never as stable as charge +1, except in Ga-rich films with no In.", "r²SCAN": 2.7, "LAK": 2.51, "HSE06": 2.88}], "agreement": {"margin": 0.02, "all methods": {"on_each_member's_sign": {"agree": 18, "disagree": 0}, "on_each_pair's_order": {"agree": 147, "disagree": 2, "too_close_to_tell": 4}}, "LAK against r²SCAN": {"on_each_member's_sign": {"agree": 18, "disagree": 0}, "on_each_pair's_order": {"agree": 147, "disagree": 2, "too_close_to_tell": 4}, "mean_difference": -0.243, "mean_absolute_difference_as_percent_of_the_mean_size": 6.8, "mean_absolute_difference_in_changes_between_members_as_percent_of_their_mean_size": 7.0}, "HSE06 against r²SCAN": {"on_each_member's_sign": {"agree": 18, "disagree": 0}, "on_each_pair's_order": {"agree": 151, "disagree": 0, "too_close_to_tell": 2}, "mean_difference": 0.157, "mean_absolute_difference_as_percent_of_the_mean_size": 4.4, "mean_absolute_difference_in_changes_between_members_as_percent_of_their_mean_size": 4.5}}}, {"quantity": "the size of ¹⁷O's C_Q at the most changed O within 4 Å at charge +1, in MHz", "methods_and_checks": ["Plane-wave PAW DFT in VASP 6.6.1, with the potentials In_d, Ga_d_GW, Zn, O and H, at 450 eV, in a periodic amorphous cell of about 72 metal atoms, made self-consistent at the one k-point (¼, ¼, ¼). Each run begins with a rough one in PBEsol, which in a charged cell gives a BRMIX warning, as it starts from neutral atoms. Every run is a single point at a structure that r²SCAN relaxed in our DFT code, in a cell that a learned potential had quenched. A defect's structure is a minimum from a search about one site. It needn't be the lowest there, nor its charge the stable one. The cell has one defect for about 100 O, and a uniform background cancels any charge. Its O are matched to the perfect film's by the least movement, which also names any vacant site, and a distance from the defect is from the nearest of that site and its H. r²SCAN and LAK are meta-GGAs, and HSE06 is a screened hybrid. A quadrupole coupling, as NMR sees it, is C_Q = eQV_zz/h, where V_zz is the largest principal value in size of the electric field gradient at the nucleus, with the atoms at rest and no spin. η is that tensor's asymmetry, from 0 to 1, and near 1 the sign of C_Q means little. Q is 2.85783 for ²H, −25.58 for ¹⁷O, 772 for ¹¹⁵In, 107 for ⁷¹Ga and 122 for ⁶⁷Zn, in mb (Pyykkö, Mol. Phys. 116, 1328, 2018), the last good to 8%. The cores are frozen, so their polarisation is left out. The atoms described are any H, any hydroxyl's O, the nearest metal to any H on metal and, where electrons are trapped, the nearby metal or pair of metals whose spheres gain most s electrons in r²SCAN. Beside an H, those must also match the metals that hold the electrons in our DFT code. If that leaves no O or no metal, the most changed one is added, which is that within 4 Å whose 1s level the defect moves most, up or down. In, Ga and Zn count as bonded to O within 2.65, 2.35 and 2.5 Å, and to H within 2.45, 2.2 and 2.25, and H to O within 1.3. Against PySCF's r²SCAN with all electrons in 11 small molecules, the gradients at In, Ga and Zn were on average 10 to 12% too small with the usual potentials, and 2 to 4% with semicore ones, which free the next s and p shells. With either they were about 4% too small at O, and 3% too large at H. In four cells of amorphous InGaZnO₄, semicore potentials raised In's by 10%, Ga's by 9% and Zn's by 4%. No value here is corrected for that. In five defects' cells with the usual potentials, a cutoff of 600 eV or four k-points moved an element's in r²SCAN by under 1% on average. No larger cell was tried, and no second code has repeated a film. Against seven measured couplings of Zn, Ga and O in crystalline oxides and hydroxides, r²SCAN's median miss was 20%, which misses our bar of 15%, LAK's 20% and HSE06's 18%. r²SCAN's were 20 to 26% too small at three Ga, 43% at the one Zn, and up to 17% too large at three O. With semicore potentials, which we tried afterwards, its median miss was 18%. We found none at In or H, or in a film."], "members": [{"member": "cell 1, site 108, O 80 (InGaZn)", "r²SCAN": 4.52, "LAK": 4.13, "HSE06": 4.74}, {"member": "cell 1, site 118, O 144 (In3Zn)", "r²SCAN": 1.49, "LAK": 1.37, "HSE06": 1.59}, {"member": "cell 1, site 163, O 127 (In2Ga)", "r²SCAN": 3.64, "LAK": 3.5, "HSE06": 3.74}, {"member": "cell 2, site 151, O 101 (In2Zn2)", "r²SCAN": 2.86, "LAK": 2.75, "HSE06": 2.97}, {"member": "cell 2, site 94, O 165 (In3Zn)", "note": "Its form relaxes to another structure in HSE06.", "r²SCAN": 1.47, "LAK": 1.46, "HSE06": 1.47}, {"member": "cell 3, site 105, O 87 (In2GaZn)", "r²SCAN": 3.07, "LAK": 2.92, "HSE06": 3.15}, {"member": "cell 3, site 114, O 108 (In2GaZn)", "r²SCAN": 3.19, "LAK": 3.07, "HSE06": 3.27}, {"member": "cell 3, site 164, O 132 (In3Zn)", "r²SCAN": 2.84, "LAK": 2.76, "HSE06": 2.9}, {"member": "cell 4, site 101, O 85 (In2Zn)", "note": "Its form relaxes to another structure in HSE06.", "r²SCAN": 3.28, "LAK": 2.98, "HSE06": 3.53}, {"member": "cell 4, site 110, O 108 (In2Zn)", "note": "Its form leaves a lasting rearrangement of the film.", "r²SCAN": 5.13, "LAK": 4.75, "HSE06": 5.35}, {"member": "cell 4, site 84, O 78 (InGaZn)", "note": "Its form leaves a lasting rearrangement of the film.", "r²SCAN": 4.69, "LAK": 4.3, "HSE06": 4.93}, {"member": "cell 5, site 82, O 125 (In2Ga)", "r²SCAN": 5.65, "LAK": 5.31, "HSE06": 5.85}, {"member": "cell 5, site 83, O 126 (InGaZn2)", "r²SCAN": 2.42, "LAK": 2.34, "HSE06": 2.5}, {"member": "cell 5, site 89, O 92 (In3Zn)", "r²SCAN": 2.73, "LAK": 2.56, "HSE06": 2.93}, {"member": "cell 6, site 122, O 77 (InGaZn2)", "r²SCAN": 2.63, "LAK": 2.52, "HSE06": 2.74}, {"member": "cell 6, site 143, O 141 (In2Zn2)", "r²SCAN": 3.72, "LAK": 3.4, "HSE06": 3.96}, {"member": "cell 6, site 78, O 165 (InZn3)", "r²SCAN": 5.45, "LAK": 5.09, "HSE06": 5.64}]}, {"quantity": "the size of ⁷¹Ga's C_Q at a metal with a share of the trapped electrons at charge −1 (with two electrons trapped on metals), in MHz", "methods_and_checks": ["Plane-wave PAW DFT in VASP 6.6.1, with the potentials In_d, Ga_d_GW, Zn, O and H, at 450 eV, in a periodic amorphous cell of about 72 metal atoms, made self-consistent at the one k-point (¼, ¼, ¼). Each run begins with a rough one in PBEsol, which in a charged cell gives a BRMIX warning, as it starts from neutral atoms. Every run is a single point at a structure that r²SCAN relaxed in our DFT code, in a cell that a learned potential had quenched. A defect's structure is a minimum from a search about one site. It needn't be the lowest there, nor its charge the stable one. The cell has one defect for about 100 O, and a uniform background cancels any charge. Its O are matched to the perfect film's by the least movement, which also names any vacant site, and a distance from the defect is from the nearest of that site and its H. r²SCAN and LAK are meta-GGAs, and HSE06 is a screened hybrid. A quadrupole coupling, as NMR sees it, is C_Q = eQV_zz/h, where V_zz is the largest principal value in size of the electric field gradient at the nucleus, with the atoms at rest and no spin. η is that tensor's asymmetry, from 0 to 1, and near 1 the sign of C_Q means little. Q is 2.85783 for ²H, −25.58 for ¹⁷O, 772 for ¹¹⁵In, 107 for ⁷¹Ga and 122 for ⁶⁷Zn, in mb (Pyykkö, Mol. Phys. 116, 1328, 2018), the last good to 8%. The cores are frozen, so their polarisation is left out. The atoms described are any H, any hydroxyl's O, the nearest metal to any H on metal and, where electrons are trapped, the nearby metal or pair of metals whose spheres gain most s electrons in r²SCAN. Beside an H, those must also match the metals that hold the electrons in our DFT code. If that leaves no O or no metal, the most changed one is added, which is that within 4 Å whose 1s level the defect moves most, up or down. In, Ga and Zn count as bonded to O within 2.65, 2.35 and 2.5 Å, and to H within 2.45, 2.2 and 2.25, and H to O within 1.3. Against PySCF's r²SCAN with all electrons in 11 small molecules, the gradients at In, Ga and Zn were on average 10 to 12% too small with the usual potentials, and 2 to 4% with semicore ones, which free the next s and p shells. With either they were about 4% too small at O, and 3% too large at H. In four cells of amorphous InGaZnO₄, semicore potentials raised In's by 10%, Ga's by 9% and Zn's by 4%. No value here is corrected for that. In five defects' cells with the usual potentials, a cutoff of 600 eV or four k-points moved an element's in r²SCAN by under 1% on average. No larger cell was tried, and no second code has repeated a film. Against seven measured couplings of Zn, Ga and O in crystalline oxides and hydroxides, r²SCAN's median miss was 20%, which misses our bar of 15%, LAK's 20% and HSE06's 18%. r²SCAN's were 20 to 26% too small at three Ga, 43% at the one Zn, and up to 17% too large at three O. With semicore potentials, which we tried afterwards, its median miss was 18%. We found none at In or H, or in a film."], "members": [{"member": "cell 1, site 108, from a later search, Ga 41 (3 O)", "note": "Its form is shallow in r²SCAN, and may ionise in a larger cell. Its form lies over another that a wider search found at its site. Its form is of a sort that in HSE06 is almost never as stable as charge +1, except in Ga-rich films with no In.", "r²SCAN": 20.0, "LAK": 19.2, "HSE06": 20.6}, {"member": "cell 2, site 151, Ga 43 (3 O)", "note": "Its form is of a sort that in HSE06 is almost never as stable as charge +1, except in Ga-rich films with no In.", "r²SCAN": 14.5, "LAK": 15.5, "HSE06": 15.1}, {"member": "cell 3, site 105, from a later search, Ga 41 (4 O)", "note": "Its form is shallow in r²SCAN, and may ionise in a larger cell. Its form is of a sort that in HSE06 is almost never as stable as charge +1, except in Ga-rich films with no In.", "r²SCAN": 15.2, "LAK": 16.9, "HSE06": 16.3}, {"member": "cell 5, site 83, Ga 47 (3 O)", "note": "Its form is shallow in r²SCAN, and may ionise in a larger cell. Its form lies over another that a wider search found at its site. Its form is of a sort that in HSE06 is almost never as stable as charge +1, except in Ga-rich films with no In.", "r²SCAN": 15.1, "LAK": 14.1, "HSE06": 15.4}], "agreement": {"margin": 0.2, "all methods": {"on_each_member's_sign": {"agree": 4, "disagree": 0}, "on_each_pair's_order": {"agree": 4, "disagree": 1, "too_close_to_tell": 1}}, "LAK against r²SCAN": {"on_each_member's_sign": {"agree": 4, "disagree": 0}, "on_each_pair's_order": {"agree": 4, "disagree": 1, "too_close_to_tell": 1}, "mean_difference": 0.225, "mean_absolute_difference_as_percent_of_the_mean_size": 6.9, "mean_absolute_difference_in_changes_between_members_as_percent_of_their_mean_size": 59.6}, "HSE06 against r²SCAN": {"on_each_member's_sign": {"agree": 4, "disagree": 0}, "on_each_pair's_order": {"agree": 5, "disagree": 0, "too_close_to_tell": 1}, "mean_difference": 0.65, "mean_absolute_difference_as_percent_of_the_mean_size": 4.0, "mean_absolute_difference_in_changes_between_members_as_percent_of_their_mean_size": 14.5}}}, {"quantity": "the size of ⁶⁷Zn's C_Q at the nearest metal to an H on metal at charge −1 (with two electrons trapped on metals), in MHz", "methods_and_checks": ["Plane-wave PAW DFT in VASP 6.6.1, with the potentials In_d, Ga_d_GW, Zn, O and H, at 450 eV, in a periodic amorphous cell of about 72 metal atoms, made self-consistent at the one k-point (¼, ¼, ¼). Each run begins with a rough one in PBEsol, which in a charged cell gives a BRMIX warning, as it starts from neutral atoms. Every run is a single point at a structure that r²SCAN relaxed in our DFT code, in a cell that a learned potential had quenched. A defect's structure is a minimum from a search about one site. It needn't be the lowest there, nor its charge the stable one. The cell has one defect for about 100 O, and a uniform background cancels any charge. Its O are matched to the perfect film's by the least movement, which also names any vacant site, and a distance from the defect is from the nearest of that site and its H. r²SCAN and LAK are meta-GGAs, and HSE06 is a screened hybrid. A quadrupole coupling, as NMR sees it, is C_Q = eQV_zz/h, where V_zz is the largest principal value in size of the electric field gradient at the nucleus, with the atoms at rest and no spin. η is that tensor's asymmetry, from 0 to 1, and near 1 the sign of C_Q means little. Q is 2.85783 for ²H, −25.58 for ¹⁷O, 772 for ¹¹⁵In, 107 for ⁷¹Ga and 122 for ⁶⁷Zn, in mb (Pyykkö, Mol. Phys. 116, 1328, 2018), the last good to 8%. The cores are frozen, so their polarisation is left out. The atoms described are any H, any hydroxyl's O, the nearest metal to any H on metal and, where electrons are trapped, the nearby metal or pair of metals whose spheres gain most s electrons in r²SCAN. Beside an H, those must also match the metals that hold the electrons in our DFT code. If that leaves no O or no metal, the most changed one is added, which is that within 4 Å whose 1s level the defect moves most, up or down. In, Ga and Zn count as bonded to O within 2.65, 2.35 and 2.5 Å, and to H within 2.45, 2.2 and 2.25, and H to O within 1.3. Against PySCF's r²SCAN with all electrons in 11 small molecules, the gradients at In, Ga and Zn were on average 10 to 12% too small with the usual potentials, and 2 to 4% with semicore ones, which free the next s and p shells. With either they were about 4% too small at O, and 3% too large at H. In four cells of amorphous InGaZnO₄, semicore potentials raised In's by 10%, Ga's by 9% and Zn's by 4%. No value here is corrected for that. In five defects' cells with the usual potentials, a cutoff of 600 eV or four k-points moved an element's in r²SCAN by under 1% on average. No larger cell was tried, and no second code has repeated a film. Against seven measured couplings of Zn, Ga and O in crystalline oxides and hydroxides, r²SCAN's median miss was 20%, which misses our bar of 15%, LAK's 20% and HSE06's 18%. r²SCAN's were 20 to 26% too small at three Ga, 43% at the one Zn, and up to 17% too large at three O. With semicore potentials, which we tried afterwards, its median miss was 18%. We found none at In or H, or in a film."], "members": [{"member": "cell 1, site 108, from a later search, Zn 62 (4 O and 1 H)", "note": "Its form is shallow in r²SCAN, and may ionise in a larger cell. Its form lies over another that a wider search found at its site. Its form is of a sort that in HSE06 is almost never as stable as charge +1, except in Ga-rich films with no In.", "r²SCAN": 9.1, "LAK": 9.4, "HSE06": 9.4}, {"note": "Its form is shallow in r²SCAN, and may ionise in a larger cell. Its form lies over another that a wider search found at its site. Its form is of a sort that in HSE06 is almost never as stable as charge +1, except in Ga-rich films with no In.", "r²SCAN": 19.2, "LAK": 19.1, "HSE06": 19.3}, {"member": "cell 2, site 151, Zn 64 (3 O and 1 H)", "note": "Its form is of a sort that in HSE06 is almost never as stable as charge +1, except in Ga-rich films with no In.", "r²SCAN": 18.5, "LAK": 18.7, "HSE06": 19.1}, {"member": "cell 2, site 94, Zn 62 (3 O and 1 H)", "note": "Its form is shallow in r²SCAN, and may ionise in a larger cell. Its form lies over another that a wider search found at its site. Its form is of a sort that in HSE06 is almost never as stable as charge +1, except in Ga-rich films with no In.", "r²SCAN": 15.6, "LAK": 15.9, "HSE06": 15.8}, {"member": "cell 2, site 94, from a later search, Zn 62 (3 O and 1 H)", "note": "Its form is shallow in r²SCAN, and may ionise in a larger cell. Its form lies over another that a wider search found at its site. Its form is of a sort that in HSE06 is almost never as stable as charge +1, except in Ga-rich films with no In.", "r²SCAN": 17.1, "LAK": 17.4, "HSE06": 17.9}, {"member": "cell 3, site 114, from a later search, Zn 57 (4 O and 1 H)", "note": "Its form is shallow in r²SCAN, and may ionise in a larger cell. Its form lies over another that a wider search found at its site. Its form is of a sort that in HSE06 is almost never as stable as charge +1, except in Ga-rich films with no In.", "r²SCAN": 12.9, "LAK": 13.2, "HSE06": 13.1}, {"member": "cell 5, site 83, Zn 48 (4 O and 1 H)", "note": "Its form is shallow in r²SCAN, and may ionise in a larger cell. Its form lies over another that a wider search found at its site. Its form is of a sort that in HSE06 is almost never as stable as charge +1, except in Ga-rich films with no In.", "r²SCAN": 15.7, "LAK": 16.2, "HSE06": 16.4}, {"member": "cell 5, site 89, Zn 66 (3 O and 1 H)", "note": "Its form is shallow in r²SCAN, and may ionise in a larger cell. Its form lies over another that a wider search found at its site. Its form is of a sort that in HSE06 is almost never as stable as charge +1, except in Ga-rich films with no In.", "r²SCAN": 9.2, "LAK": 9.4, "HSE06": 9.3}, {"member": "cell 6, site 143, Zn 55 (3 O and 1 H)", "note": "Its form is shallow in r²SCAN, and may ionise in a larger cell. Its form lies over another that a wider search found at its site. Its form is of a sort that in HSE06 is almost never as stable as charge +1, except in Ga-rich films with no In.", "r²SCAN": 20.8, "LAK": 21.1, "HSE06": 21.2}, {"member": "cell 6, site 143, from a later search, Zn 55 (3 O and 1 H)", "note": "Its form is of a sort that in HSE06 is almost never as stable as charge +1, except in Ga-rich films with no In.", "r²SCAN": 10.4, "LAK": 10.6, "HSE06": 10.7}], "agreement": {"margin": 0.2, "all methods": {"on_each_member's_sign": {"agree": 10, "disagree": 0}, "on_each_pair's_order": {"agree": 42, "disagree": 0, "too_close_to_tell": 3}}, "LAK against r²SCAN": {"on_each_member's_sign": {"agree": 10, "disagree": 0}, "on_each_pair's_order": {"agree": 43, "disagree": 0, "too_close_to_tell": 2}, "mean_difference": 0.25, "mean_absolute_difference_as_percent_of_the_mean_size": 1.8, "mean_absolute_difference_in_changes_between_members_as_percent_of_their_mean_size": 3.0}, "HSE06 against r²SCAN": {"on_each_member's_sign": {"agree": 10, "disagree": 0}, "on_each_pair's_order": {"agree": 42, "disagree": 0, "too_close_to_tell": 3}, "mean_difference": 0.37, "mean_absolute_difference_as_percent_of_the_mean_size": 2.5, "mean_absolute_difference_in_changes_between_members_as_percent_of_their_mean_size": 5.7}}}, {"quantity": "the size of ⁶⁷Zn's C_Q at the nearest metal to an H on metal at charge +1, in MHz", "methods_and_checks": ["Plane-wave PAW DFT in VASP 6.6.1, with the potentials In_d, Ga_d_GW, Zn, O and H, at 450 eV, in a periodic amorphous cell of about 72 metal atoms, made self-consistent at the one k-point (¼, ¼, ¼). Each run begins with a rough one in PBEsol, which in a charged cell gives a BRMIX warning, as it starts from neutral atoms. Every run is a single point at a structure that r²SCAN relaxed in our DFT code, in a cell that a learned potential had quenched. A defect's structure is a minimum from a search about one site. It needn't be the lowest there, nor its charge the stable one. The cell has one defect for about 100 O, and a uniform background cancels any charge. Its O are matched to the perfect film's by the least movement, which also names any vacant site, and a distance from the defect is from the nearest of that site and its H. r²SCAN and LAK are meta-GGAs, and HSE06 is a screened hybrid. A quadrupole coupling, as NMR sees it, is C_Q = eQV_zz/h, where V_zz is the largest principal value in size of the electric field gradient at the nucleus, with the atoms at rest and no spin. η is that tensor's asymmetry, from 0 to 1, and near 1 the sign of C_Q means little. Q is 2.85783 for ²H, −25.58 for ¹⁷O, 772 for ¹¹⁵In, 107 for ⁷¹Ga and 122 for ⁶⁷Zn, in mb (Pyykkö, Mol. Phys. 116, 1328, 2018), the last good to 8%. The cores are frozen, so their polarisation is left out. The atoms described are any H, any hydroxyl's O, the nearest metal to any H on metal and, where electrons are trapped, the nearby metal or pair of metals whose spheres gain most s electrons in r²SCAN. Beside an H, those must also match the metals that hold the electrons in our DFT code. If that leaves no O or no metal, the most changed one is added, which is that within 4 Å whose 1s level the defect moves most, up or down. In, Ga and Zn count as bonded to O within 2.65, 2.35 and 2.5 Å, and to H within 2.45, 2.2 and 2.25, and H to O within 1.3. Against PySCF's r²SCAN with all electrons in 11 small molecules, the gradients at In, Ga and Zn were on average 10 to 12% too small with the usual potentials, and 2 to 4% with semicore ones, which free the next s and p shells. With either they were about 4% too small at O, and 3% too large at H. In four cells of amorphous InGaZnO₄, semicore potentials raised In's by 10%, Ga's by 9% and Zn's by 4%. No value here is corrected for that. In five defects' cells with the usual potentials, a cutoff of 600 eV or four k-points moved an element's in r²SCAN by under 1% on average. No larger cell was tried, and no second code has repeated a film. Against seven measured couplings of Zn, Ga and O in crystalline oxides and hydroxides, r²SCAN's median miss was 20%, which misses our bar of 15%, LAK's 20% and HSE06's 18%. r²SCAN's were 20 to 26% too small at three Ga, 43% at the one Zn, and up to 17% too large at three O. With semicore potentials, which we tried afterwards, its median miss was 18%. We found none at In or H, or in a film."], "members": [{"member": "cell 1, site 118, Zn 59 (3 O and 1 H)", "r²SCAN": 38.4, "LAK": 39.2, "HSE06": 39.0}, {"member": "cell 4, site 84, Zn 65 (3 O and 1 H)", "note": "Its form leaves a lasting rearrangement of the film.", "r²SCAN": 24.0, "LAK": 24.4, "HSE06": 24.6}, {"member": "cell 5, site 89, Zn 66 (3 O and 1 H)", "r²SCAN": 17.2, "LAK": 17.7, "HSE06": 18.2}, {"member": "cell 6, site 122, Zn 52 (3 O and 1 H)", "r²SCAN": 16.4, "LAK": 16.7, "HSE06": 17.2}, {"member": "cell 6, site 143, Zn 64 (3 O and 1 H)", "r²SCAN": 14.2, "LAK": 14.3, "HSE06": 14.7}, {"member": "cell 6, site 78, Zn 67 (3 O and 1 H)", "r²SCAN": 12.1, "LAK": 12.5, "HSE06": 12.5}], "agreement": {"margin": 0.2, "all methods": {"on_each_member's_sign": {"agree": 6, "disagree": 0}, "on_each_pair's_order": {"agree": 15, "disagree": 0}}, "LAK against r²SCAN": {"on_each_member's_sign": {"agree": 6, "disagree": 0}, "on_each_pair's_order": {"agree": 15, "disagree": 0}, "mean_difference": 0.417, "mean_absolute_difference_as_percent_of_the_mean_size": 2.0, "mean_absolute_difference_in_changes_between_members_as_percent_of_their_mean_size": 2.5}, "HSE06 against r²SCAN": {"on_each_member's_sign": {"agree": 6, "disagree": 0}, "on_each_pair's_order": {"agree": 15, "disagree": 0}, "mean_difference": 0.65, "mean_absolute_difference_as_percent_of_the_mean_size": 3.2, "mean_absolute_difference_in_changes_between_members_as_percent_of_their_mean_size": 2.4}}}, {"quantity": "the size of ¹¹⁵In's C_Q at the nearest metal to an H on metal at charge +1, in MHz", "methods_and_checks": ["Plane-wave PAW DFT in VASP 6.6.1, with the potentials In_d, Ga_d_GW, Zn, O and H, at 450 eV, in a periodic amorphous cell of about 72 metal atoms, made self-consistent at the one k-point (¼, ¼, ¼). Each run begins with a rough one in PBEsol, which in a charged cell gives a BRMIX warning, as it starts from neutral atoms. Every run is a single point at a structure that r²SCAN relaxed in our DFT code, in a cell that a learned potential had quenched. A defect's structure is a minimum from a search about one site. It needn't be the lowest there, nor its charge the stable one. The cell has one defect for about 100 O, and a uniform background cancels any charge. Its O are matched to the perfect film's by the least movement, which also names any vacant site, and a distance from the defect is from the nearest of that site and its H. r²SCAN and LAK are meta-GGAs, and HSE06 is a screened hybrid. A quadrupole coupling, as NMR sees it, is C_Q = eQV_zz/h, where V_zz is the largest principal value in size of the electric field gradient at the nucleus, with the atoms at rest and no spin. η is that tensor's asymmetry, from 0 to 1, and near 1 the sign of C_Q means little. Q is 2.85783 for ²H, −25.58 for ¹⁷O, 772 for ¹¹⁵In, 107 for ⁷¹Ga and 122 for ⁶⁷Zn, in mb (Pyykkö, Mol. Phys. 116, 1328, 2018), the last good to 8%. The cores are frozen, so their polarisation is left out. The atoms described are any H, any hydroxyl's O, the nearest metal to any H on metal and, where electrons are trapped, the nearby metal or pair of metals whose spheres gain most s electrons in r²SCAN. Beside an H, those must also match the metals that hold the electrons in our DFT code. If that leaves no O or no metal, the most changed one is added, which is that within 4 Å whose 1s level the defect moves most, up or down. In, Ga and Zn count as bonded to O within 2.65, 2.35 and 2.5 Å, and to H within 2.45, 2.2 and 2.25, and H to O within 1.3. Against PySCF's r²SCAN with all electrons in 11 small molecules, the gradients at In, Ga and Zn were on average 10 to 12% too small with the usual potentials, and 2 to 4% with semicore ones, which free the next s and p shells. With either they were about 4% too small at O, and 3% too large at H. In four cells of amorphous InGaZnO₄, semicore potentials raised In's by 10%, Ga's by 9% and Zn's by 4%. No value here is corrected for that. In five defects' cells with the usual potentials, a cutoff of 600 eV or four k-points moved an element's in r²SCAN by under 1% on average. No larger cell was tried, and no second code has repeated a film. Against seven measured couplings of Zn, Ga and O in crystalline oxides and hydroxides, r²SCAN's median miss was 20%, which misses our bar of 15%, LAK's 20% and HSE06's 18%. r²SCAN's were 20 to 26% too small at three Ga, 43% at the one Zn, and up to 17% too large at three O. With semicore potentials, which we tried afterwards, its median miss was 18%. We found none at In or H, or in a film."], "members": [{"member": "cell 1, site 163, In 20 (4 O and 1 H)", "r²SCAN": 232.0, "LAK": 232.0, "HSE06": 242.0}, {"member": "cell 2, site 94, In 4 (5 O and 1 H)", "note": "Its form relaxes to another structure in HSE06.", "r²SCAN": 270.0, "LAK": 269.0, "HSE06": 278.0}, {"member": "cell 3, site 114, In 18 (5 O and 1 H)", "r²SCAN": 164.0, "LAK": 162.0, "HSE06": 173.0}, {"member": "cell 4, site 101, In 13 (4 O and 1 H)", "note": "Its form relaxes to another structure in HSE06.", "r²SCAN": 204.0, "LAK": 202.0, "HSE06": 216.0}, {"member": "cell 4, site 110, In 8 (4 O and 1 H)", "note": "Its form leaves a lasting rearrangement of the film.", "r²SCAN": 271.0, "LAK": 269.0, "HSE06": 289.0}, {"member": "cell 5, site 82, In 24 (5 O and 1 H)", "r²SCAN": 87.0, "LAK": 85.0, "HSE06": 89.0}]}, {"quantity": "the size of ¹¹⁵In's C_Q at the nearest metal to an H on metal at charge −1 (with two electrons trapped on metals), in MHz", "methods_and_checks": ["Plane-wave PAW DFT in VASP 6.6.1, with the potentials In_d, Ga_d_GW, Zn, O and H, at 450 eV, in a periodic amorphous cell of about 72 metal atoms, made self-consistent at the one k-point (¼, ¼, ¼). Each run begins with a rough one in PBEsol, which in a charged cell gives a BRMIX warning, as it starts from neutral atoms. Every run is a single point at a structure that r²SCAN relaxed in our DFT code, in a cell that a learned potential had quenched. A defect's structure is a minimum from a search about one site. It needn't be the lowest there, nor its charge the stable one. The cell has one defect for about 100 O, and a uniform background cancels any charge. Its O are matched to the perfect film's by the least movement, which also names any vacant site, and a distance from the defect is from the nearest of that site and its H. r²SCAN and LAK are meta-GGAs, and HSE06 is a screened hybrid. A quadrupole coupling, as NMR sees it, is C_Q = eQV_zz/h, where V_zz is the largest principal value in size of the electric field gradient at the nucleus, with the atoms at rest and no spin. η is that tensor's asymmetry, from 0 to 1, and near 1 the sign of C_Q means little. Q is 2.85783 for ²H, −25.58 for ¹⁷O, 772 for ¹¹⁵In, 107 for ⁷¹Ga and 122 for ⁶⁷Zn, in mb (Pyykkö, Mol. Phys. 116, 1328, 2018), the last good to 8%. The cores are frozen, so their polarisation is left out. The atoms described are any H, any hydroxyl's O, the nearest metal to any H on metal and, where electrons are trapped, the nearby metal or pair of metals whose spheres gain most s electrons in r²SCAN. Beside an H, those must also match the metals that hold the electrons in our DFT code. If that leaves no O or no metal, the most changed one is added, which is that within 4 Å whose 1s level the defect moves most, up or down. In, Ga and Zn count as bonded to O within 2.65, 2.35 and 2.5 Å, and to H within 2.45, 2.2 and 2.25, and H to O within 1.3. Against PySCF's r²SCAN with all electrons in 11 small molecules, the gradients at In, Ga and Zn were on average 10 to 12% too small with the usual potentials, and 2 to 4% with semicore ones, which free the next s and p shells. With either they were about 4% too small at O, and 3% too large at H. In four cells of amorphous InGaZnO₄, semicore potentials raised In's by 10%, Ga's by 9% and Zn's by 4%. No value here is corrected for that. In five defects' cells with the usual potentials, a cutoff of 600 eV or four k-points moved an element's in r²SCAN by under 1% on average. No larger cell was tried, and no second code has repeated a film. Against seven measured couplings of Zn, Ga and O in crystalline oxides and hydroxides, r²SCAN's median miss was 20%, which misses our bar of 15%, LAK's 20% and HSE06's 18%. r²SCAN's were 20 to 26% too small at three Ga, 43% at the one Zn, and up to 17% too large at three O. With semicore potentials, which we tried afterwards, its median miss was 18%. We found none at In or H, or in a film."], "members": [{"member": "cell 3, site 105, from a later search, In 19 (5 O and 1 H)", "note": "Its form is shallow in r²SCAN, and may ionise in a larger cell. Its form is of a sort that in HSE06 is almost never as stable as charge +1, except in Ga-rich films with no In.", "r²SCAN": 336.0, "LAK": 335.0, "HSE06": 354.0}, {"member": "cell 3, site 114, In 18 (5 O and 1 H)", "note": "Its form is shallow in r²SCAN, and may ionise in a larger cell. Its form lies over another that a wider search found at its site. Its form is of a sort that in HSE06 is almost never as stable as charge +1, except in Ga-rich films with no In.", "r²SCAN": 267.0, "LAK": 264.0, "HSE06": 283.0}, {"member": "cell 4, site 101, In 13 (4 O and 1 H)", "note": "Its form is shallow in r²SCAN, and may ionise in a larger cell. Its form lies over another that a wider search found at its site. Its form is of a sort that in HSE06 is almost never as stable as charge +1, except in Ga-rich films with no In.", "r²SCAN": 275.0, "LAK": 273.0, "HSE06": 285.0}, {"member": "cell 4, site 110, In 14 (4 O and 1 H)", "note": "Its form is of a sort that in HSE06 is almost never as stable as charge +1, except in Ga-rich films with no In.", "r²SCAN": 269.0, "LAK": 267.0, "HSE06": 283.0}, {"member": "cell 5, site 82, In 6 (4 O and 1 H)", "note": "Its form is shallow in r²SCAN, and may ionise in a larger cell. Its form is of a sort that in HSE06 is almost never as stable as charge +1, except in Ga-rich films with no In.", "r²SCAN": 141.0, "LAK": 142.0, "HSE06": 150.0}], "agreement": {"margin": 2.0, "all methods": {"on_each_member's_sign": {"agree": 5, "disagree": 0}, "on_each_pair's_order": {"agree": 7, "disagree": 0, "too_close_to_tell": 3}}, "LAK against r²SCAN": {"on_each_member's_sign": {"agree": 5, "disagree": 0}, "on_each_pair's_order": {"agree": 9, "disagree": 0, "too_close_to_tell": 1}, "mean_difference": -1.4, "mean_absolute_difference_as_percent_of_the_mean_size": 0.7, "mean_absolute_difference_in_changes_between_members_as_percent_of_their_mean_size": 2.3}, "HSE06 against r²SCAN": {"on_each_member's_sign": {"agree": 5, "disagree": 0}, "on_each_pair's_order": {"agree": 7, "disagree": 0, "too_close_to_tell": 3}, "mean_difference": 13.4, "mean_absolute_difference_as_percent_of_the_mean_size": 5.2, "mean_absolute_difference_in_changes_between_members_as_percent_of_their_mean_size": 6.0}}}]}